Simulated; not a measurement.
{"formula": "TlMnCl3", "space_group": "Pm-3m", "property": "relaxed structure and ground state", "method": {"name": "rVV10", "program": "VASP 6.6.1", "in_general": "The crystal is relaxed with density functional theory in VASP, a plane-wave PAW code, using rVV10, a nonlocal van der Waals functional, with spin. DFT starts from a learned potential's guess (PET-MAD or PET-OMat) where that lies near the starting structure, and from the starting structure too where the guess goes far. A few collinear magnetic orders are tried wherever a moment survives, and the relaxation keeps the starting symmetry unless such an order lowers it. All this is at 0 K, for perfectly ordered crystals, without zero-point energy, spin–orbit coupling or a Hubbard U. VASP gives the energies, forces and stresses, and our own optimiser moves the atoms and the cell, with the stress corrected for the finite cutoff.", "caveats": ["Spin–orbit coupling, which is left out, may narrow this gap. In our tests on 202 insulators with thallium, pooled over methods from PBE and r²SCAN to hybrids and G₀W₀, it took 0.15 eV off the gap in the median, and up to 1.0.", "This functional's exchange is a GGA's, which makes a magnetic insulator's gap far too narrow, or closes it. In our test rev-vdW-DF2 gave NiCl₂ 1.0 eV, where HSE06 gave 4.2."]}, "notes": ["This functional's exchange is a GGA's, which makes a magnetic insulator's gap far too narrow, or closes it. In our test rev-vdW-DF2 gave NiCl₂ 1.0 eV, where HSE06 gave 4.2."], "structure": {"cell": {"a": 4.995}, "sites": [["Tl", "1a", 0, 0, 0], ["Mn", "1b", 0.5, 0.5, 0.5], ["Cl", "3c", 0, 0.5, 0.5]], "relaxed_in": "rVV10", "starting_structure": "a calculated one from the Materials Project", "before_relaxation": {"space_group": "Pm-3m", "cell": {"a": 5.069}, "sites": [["Tl", "1a", 0, 0, 0], ["Mn", "1b", 0.5, 0.5, 0.5], ["Cl", "3c", 0, 0.5, 0.5]]}}, "values": {"volume_Å3_per_atom": 24.93, "density_g_per_cm3": 4.87, "formation_energy_eV_per_atom": -1.235, "band_gap_eV": 2.27, "least_direct_gap_eV": 2.27, "magnetic_order": "antiferromagnetic", "net_spin_moment_μB_per_formula_unit": 0.0, "largest_atomic_spin_moment_μB": 4.2}, "notes_on_the_results": {"notes": ["Relaxed TlMnCl₃: space group Pm-3m, 5 atoms in the primitive cell, 24.93 Å³ per atom, 4.87 g/cm³", "Neighbours: Tl has 12 Cl at 3.53 Å [TlCl₁₂ cuboctahedron]. Mn has 6 Cl at 2.50 Å [MnCl₆ octahedron]. Cl has 2 Mn at 2.50 Å (180° apart) and 4 Tl at 3.53 Å.", "Formation energy: −1.235 eV per atom, from hcp Tl (space group P6_3/mmc), antiferromagnetic γ-Mn (space group I4/mmm, not its usual form) and Cl₂ molecules.", "Magnetism: antiferromagnetic, with no net moment. Spins are opposed in all of the Mn–Mn pairs at 5.00 Å and in none at 7.06 Å. The spins form alternating (111) layers, 2.9 Å apart. The pairs that Cl bridges at over 140° are Mn–Cl–Mn at 5.00 Å (180°), all opposed. The moments within atomic spheres, whose radii are about 0.4 of each atom's shortest bond and so grow with it, are Mn ±4.20 μB.", "This is the lowest state found from four collinear starts. On the structure relaxed from parallel spins, rougher runs with fewer k-points give the states these energies in meV per Mn, by the share of Mn–Mn pairs that are opposed: this order (all at 5.03 Å), −134; 2/3 at 5.03 Å, −99; 1/3 at 5.03 Å, −54; parallel, 0. With each relaxed and with the full k-points, this state lies 140 meV per Mn below parallel spins.", "Band gap (rVV10): 2.27 eV, direct. That is in the zone of the magnetic cell, which is twice as large as the crystal's primitive cell and folds its bands. Spin–orbit coupling, which is left out, may narrow this gap. In our tests on 202 insulators with thallium, pooled over methods from PBE and r²SCAN to hybrids and G₀W₀, it took 0.15 eV off the gap in the median, and up to 1.0."]}, "run_times": {"this_calculation": ["The learned potential PET-OMat, first guess at the structure, which DFT may not use (5 atoms): 7 s on 4 vCPUs (AMD EPYC).", "VASP, rVV10 single point, 5 runs (spin-polarised, light settings): from 17 s (5 atoms, 32 k-points) to 62 s (10 atoms, 16 k-points) on 16 vCPUs, summing to 3.0 min.", "The learned potential PET-OMat, finite-difference Hessian to precondition DFT's relaxation, 5 runs: from 8 s (10 atoms) to 10 s (5 atoms) on 4 vCPUs (AMD EPYC), summing to 44 s.", "VASP, rVV10 relaxation, 5 runs (spin-polarised): from 74 s (5 atoms, 5×5×5 k-mesh, 3 steps) to 3.9 min (10 atoms, 5×5×5 k-mesh, 3 steps) on 16 vCPUs, summing to 12 min.", "VASP, rVV10 single point with band energies (10 atoms, 5×5×5 k-mesh, bands at 24 k-points, spin-polarised): 3.5 min on 16 vCPUs (Intel Xeon).", "Together these used 4.9 vCPU-hours."]}}